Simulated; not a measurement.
{"formula": "GaAs", "space_group": "P6_3mc", "property": "lattice thermal conductivity", "of": {"temperature_K": 600}, "method": {"name": "the phonons' Boltzmann equation with three-phonon, four-phonon and isotope scattering, and wave-like tunnelling between branches, on forces from r²SCAN", "program": "The DFT code, phono3py 4.13 and FourPhonon 1.3, with our own scripts for the force constants", "known_error": "In our test of r²SCAN near 300 K on 44 crystals that are bonded in three dimensions, it lay typically 13% above single crystals' measured values and 50% above polycrystals', and one in ten was off by a factor of 2."}, "notes": ["The conductivity is a mean over directions, for the perfect lattice as it is at 0 K, whether or not that survives to this temperature.", "The force constants were fitted to the forces in 108 randomly displaced supercells, with Born charges found by perturbation theory with r²SCAN.", "The strongest bonds set the cubic forces' share, which says little of a loosely held atom.", "The carriers' medians are weighted by the heat that each mode carries, and that of the free path needn't be the product of the other two. These medians follow whichever modes still carry the heat, so more scattering can raise them.", "Branches are counted from the lowest at each wavevector.", "The phonons' mesh has 3,971 wavevectors, and a listed mode's share of the heat is that of all its equivalent wavevectors together. The modes nearest Γ also stand for the longer waves that the mesh misses, so their shares, and those of the lowest frequencies, depend on the mesh. The four-phonon rates are sampled at random, so the lifetime and share of a mode that is scattered mostly that way can be far off.", "The grains' walls are taken to scatter every phonon.", "Wavevectors q are in the reciprocal axes of the conventional cell."], "structure": {"cell": {"a": 3.994, "c": 6.587}, "sites": [["Ga", "2b", "1/3", "2/3", 0], ["As", "2b", "1/3", "2/3", 0.3739]], "relaxed_in": "r²SCAN", "starting_structure": "a calculated one from the Open Quantum Materials Database"}, "values": {"conductivity_W_per_m_K": 17, "conductivity_by_axis_W_per_m_K": {"a": 17, "b": 17, "c": 16}, "isotopically_pure_conductivity_W_per_m_K": 17, "conductivity_in_100_nm_grains_W_per_m_K": 8.9, "lattice_thermal_diffusivity_mm2_per_s": 9.3, "isochoric_heat_capacity_MJ_per_m3_K": 1.79, "heat_carriers": {"median_free_path_nm": 63, "median_speed_km_per_s": 2.6, "median_lifetime_ps": 21, "percent_of_heat_capacity_that_carries_half_the_heat": 2.2}, "frequency_below_which_heat_is_carried_cm-1": {"50%": 63, "90%": 130}, "percent_of_heat_by_frequency_cm-1": {"0 to 20": 7, "20 to 40": 22, "40 to 60": 19, "60 to 80": 16, "80 to 100": 15, "100 to 120": 7, "120 to 140": 5, "140 to 160": 2, "160 to 180": 1, "over 180": 5}, "percent_of_heat_by_branch": {"1": 24, "2": 24, "3": 22, "4": 9, "5": 17, "6": 2, "7 to 12": 3}, "modes_that_carry_the_most_heat": [{"branch": 3, "at": "q = (1/19, 0, 1/11)", "equivalent_wavevectors": 12, "frequency_cm-1": 34, "speed_km_per_s": 4.9, "lifetime_ps": 160, "percent_of_heat": 4.8}, {"branch": 3, "at": "q = (1/19, 0, 0)", "equivalent_wavevectors": 6, "frequency_cm-1": 26, "speed_km_per_s": 5.1, "lifetime_ps": 170, "percent_of_heat": 3.3}, {"branch": 1, "at": "q = (1/19, 0, 1/11)", "equivalent_wavevectors": 12, "frequency_cm-1": 19, "speed_km_per_s": 2.7, "lifetime_ps": 200, "percent_of_heat": 1.9}, {"branch": 2, "at": "q = (1/19, 0, 1/11)", "equivalent_wavevectors": 12, "frequency_cm-1": 22, "speed_km_per_s": 3.2, "lifetime_ps": 140, "percent_of_heat": 1.9}, {"branch": 1, "at": "q = (1/19, 0, 0)", "equivalent_wavevectors": 6, "frequency_cm-1": 14, "speed_km_per_s": 2.7, "lifetime_ps": 320, "percent_of_heat": 1.8}, {"branch": 2, "at": "q = (1/19, 0, 0)", "equivalent_wavevectors": 6, "frequency_cm-1": 15, "speed_km_per_s": 2.8, "lifetime_ps": 290, "percent_of_heat": 1.8}, {"branch": 3, "at": "q = (1/19, 1/19, 1/11)", "equivalent_wavevectors": 12, "frequency_cm-1": 49, "speed_km_per_s": 4.6, "lifetime_ps": 61, "percent_of_heat": 1.4}, {"branch": 3, "at": "q = (0, 0, 1/11)", "equivalent_wavevectors": 2, "frequency_cm-1": 26, "speed_km_per_s": 5.6, "lifetime_ps": 150, "percent_of_heat": 1.2}], "heat_capacity_weighted_anharmonic_linewidth_percent_of_frequency": 1.2, "cubic_forces_at_classical_thermal_displacements_percent_of_harmonic": 23, "four_phonon_percent_of_heat_carrying_phonons_scattering": 18, "tunnelling_percent_of_conductivity": 0}, "ground_state": {"method": "r²SCAN", "program": "dft", "energy_above_hull_meV_per_atom": 11, "magnetic_order": "none"}, "notes_on_the_results": {"notes": ["The conductivity would be 26% higher without four-phonon scattering, and 4% lower in the relaxation-time approximation.", "Our own correction for the longest sound waves, which phono3py's mesh samples poorly, gives 8% of the conductivity.", "A separate calculation of its harmonic spectrum, by frozen waves, found no imaginary mode at its own wavevectors.", "The remaining notes are on the crystal's structure and ground state.", "The crystal lies 11 meV per atom above another structure of this formula, a measured one (COD 9008845) in space group F-43m.", "At its size, the gap in r²SCAN is typically 20 to 40% too narrow, by our tests, and can be under half the real one."]}, "run_times": {"this_property": ["Drawing of randomly displaced supercells: 1 s on 4 vCPUs (Intel Xeon).", "r²SCAN single point, 98 runs: from 8 s (16 atoms, 16 k-points) to 94 s (32 atoms, 12 k-points) on 4 vCPUs, summing to 52 min.", "r²SCAN single point, 13 runs: from 5 s (32 atoms, 2×2×2 k-mesh) to 35 s (32 atoms, 36 k-points) on 16 vCPUs, summing to 2.9 min.", "r²SCAN single point (28 atoms, 12 k-points): 3 s on one H100 GPU.", "r²SCAN DFPT permittivity and Born charges with their ground state (4 atoms, 320 k-points, 1,152-point k-mesh for the density and further k-points of its own for the field's response): 5 s on one H100 GPU.", "phono3py and FourPhonon, phonon Boltzmann transport with three-phonon scattering and randomly sampled four-phonon processes, after a fit of force constants to given forces (4 atoms, 3,971 three-phonon q-points): 4.3 min on 16 vCPUs (AMD EPYC).", "Together these used 5.4 vCPU-hours and 8 s of an H100."]}}